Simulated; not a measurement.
{"formula": "Zr4O5N2", "space_group": "I4cm", "property": "orbital make-up of the electronic states", "method": {"name": "r²SCAN, with Löwdin's projections of the states", "program": "our DFT code", "known_error": "In our tests on 61 crystals, our DFT code and VASP agreed within 0.05 eV on a centre and 1 point on a share nine times in ten, but another choice of orbitals often changes a share by 10 to 60% of itself, and typically moves a centre by 0.1 eV, or by 0.3 for an early metal's d and 0.7 for a metal's p."}, "notes": ["Our DFT code projects the states on free atoms' orbitals, made orthogonal by Löwdin's method, and our own script averages over energy, so counts and shares are approximate.", "A shell's centre is the mean energy of the middle 80% of its filled states, over all its element's atoms, and its marks are the means around their 10% and 90% points. Its count includes its share of the bonds, so a formally empty shell has one too.", "What a shell has below the lowest energy that is counted, as in the 2s bands of N, O and F, is left out, so its count can be short.", "Energies are from the valence-band top, and states are counted down to −12 eV. A shell may have gaps between its marks, so its centre is a mean and needn't be a level. Weight in a distant band can pull a mark far out, and the centre too.", "The shares of the highest filled and the lowest empty state are means over any states that are degenerate with them. Those within 0.3 eV can differ, since a flatter band nearby can outweigh that state.", "The rest of the states lies in shells that aren't named, such as most elements' outer s, or in no orbital, as between the atoms. Most metals' empty p shells aren't projected on, so their neighbours' counts and shares take in part of that weight.", "The remaining notes are on the crystal's structure and ground state.", "The gap in r²SCAN is typically 20 to 30% too narrow, by our tests."], "caution": "The crystal's structure or ground state is in some doubt; see the notes after the results.", "structure": {"cell": {"a": 10.21, "c": 10.089}, "sites": [["Zr", "4a", 0, 0, 0], ["Zr", "4b", 0.5, 0, 0.0346], ["Zr", "8c", 0.229, 0.729, 0.0233], ["Zr", "16d", 0.0297, 0.2443, 0.2508], ["O", "8c", 0.122, 0.622, 0.1802], ["O", "16d", 0.1036, 0.137, 0.6262], ["O", "16d", 0.1169, 0.1495, 0.8808], ["N", "8c", 0.1105, 0.6105, 0.8914], ["N", "8c", 0.1365, 0.6365, 0.6127]], "relaxed_in": "r²SCAN", "starting_structure": "a calculated one from the Materials Project"}, "values": {"filled_shells": {"Zr 4d": {"electrons_per_atom": 1.8, "centre_eV": -3.54, "lower_mark_eV": -5.4, "upper_mark_eV": -1.2}, "O 2p": {"electrons_per_atom": 4.9, "centre_eV": -3.35, "lower_mark_eV": -5.3, "upper_mark_eV": -1.4}, "N 2p": {"electrons_per_atom": 4.2, "centre_eV": -1.68, "lower_mark_eV": -3.8, "upper_mark_eV": -0.5}}, "shares_within_0.3_eV_of_the_valence_band_top_percent": {"N 2p": 74, "O 2p": 11, "Zr 4d": 11, "the rest": 4}, "shares_within_0.3_eV_of_the_conduction_band_bottom_percent": {"Zr 4d": 88, "N 2p": 5, "O 2p": 4, "the rest": 2}, "shares_of_the_highest_filled_state_percent": {"N 2p": 76, "O 2p": 10, "Zr 4d": 9, "the rest": 4}, "shares_of_the_lowest_empty_state_percent": {"Zr 4d": 90, "N 2p": 5, "O 2p": 3, "the rest": 2}}, "ground_state": {"method": "r²SCAN", "program": "our DFT code", "energy_above_hull_meV_per_atom": 1, "magnetic_order": "none"}, "notes_on_the_results": {"notes": ["The remaining notes are on the crystal's structure and ground state.", "Learned potentials relaxed some other structures of this formula and put them higher, and DFT didn't calculate them, so one may still be lower."]}, "run_times": {"this_property": ["Our DFT code, r²SCAN single point with density of states (44 atoms, 4×4×4 k-mesh, 8×8×8 k-mesh for the density of states): 2.5 min on 16 vCPUs (AMD EPYC)."]}}